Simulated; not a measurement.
{"formula": "BaLaIr4Ge4", "space_group": "P4/mmm", "property": "Mössbauer parameters", "of": {"nucleus": "193Ir"}, "method": {"name": "r²SCAN", "program": "dft", "known_error": "These runs use's own PAW data, which differ from the ground state's."}, "notes": ["Spin–orbit coupling is left out, which can move the gradients at and beside Ir. In our tests it moved some heavy elements' by next to nothing, and Bi's in Bi₂Se₃ by over half."], "values": {"sites": {"Ir": {"isomer_shift_mm_per_s": -0.65, "quadrupole_splitting_mm_per_s": 0.12, "Vzz_1e21_V_per_m2": 0.75, "asymmetry": 0.39, "Vzz_axis": "along c"}}}, "structure": {"cell": {"a": 4.202, "c": 11.289}, "sites": [["Ba", "1a", 0, 0, 0], ["La", "1d", 0.5, 0.5, 0.5], ["Ir", "4i", 0, 0.5, 0.2668], ["Ge", "2g", 0, 0, 0.3784], ["Ge", "2h", 0.5, 0.5, 0.1505]], "relaxed_in": "r²SCAN", "starting_structure": "a calculated one, made by putting other elements into a structure from the Materials Project or the Crystallography Open Database and relaxing it with the learned potential PET-OMat"}, "ground_state": {"method": "r²SCAN", "program": "dft", "energy_above_hull_meV_per_atom": 28, "magnetic_order": "none"}, "notes_on_the_results": {"notes": ["The parameters are for atoms at rest. Velocities are for the γ ray of 73 keV. The splitting has the sign of eQVzz, for the ground level's tabulated quadrupole moment Q of +751 mb (Stone, IAEA, INDC(NDS)-0833, 2021).", "At Ir, a coarser mesh of k-points changes the quadrupole splitting by 0.01 mm/s.", "By Löwdin's projections in the DFT code, Ir's d orbitals hold 8.08 electrons, and dxy + dx²−y² − (dxz + dyz)/2 − dz² is −0.18, with z along the axis of Vzz. These counts move charge from anions to cations, so they compare only between sites with like neighbours, and to about 0.03 electron. A positive imbalance makes Vzz more positive, but uneven p orbitals, which aren't counted, often outweigh it.", "The isomer shift is against Ir metal, from the density at the nucleus by a straight line that is fitted to the measured shifts of 7 sites. So few sites make the known error itself unsure, and five of them are complex ions, which we calculated in salts of our own choice."]}, "run_times": {"this_property": ["r²SCAN single point with electric field gradients (10 atoms, 1,960 k-points): 46 s on 4 vCPUs (Intel Xeon).", "r²SCAN single point with electric field gradients on a coarser k-mesh as a check (10 atoms, 968 k-points): 28 s on 4 vCPUs (Intel Xeon).", "r²SCAN single point (10 atoms, 432 k-points): 32 s on 4 vCPUs (AMD EPYC).", "Together these used 7.1 vCPU-minutes."]}}